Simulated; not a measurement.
{"formula": "Rb3USe4", "space_group": "P2/c", "property": "magnetic ground state among collinear orders", "method": {"name": "r²SCAN+rVV10", "program": "dft", "known_error": "On compounds of Ce, Yb and the actinides in our tests, it told rightly whether a magnet has a net moment or is an antiferromagnet in 29 of 41, and gave moments to 30 of 43 that have no magnetic order. Its competing phases and elements may have used any of our builds. Put on one zero, their energies agreed within 0.13 meV per atom in nine of ten, but about one magnetic run in fifty ended in another state."}, "notes": ["The moments are spins alone, and a site's is that within a sphere whose radius is about 0.4 of its atom's shortest bond.", "A label such as Se1 counts that element's sites, in the structure's order.", "The values with spin–orbit coupling rest on a further run, with no atom moved and the spins started along c. All the others leave it out. A small change in an actinide's spin doesn't show that the coupling matters little.", "A partly filled 5f shell has several states in r²SCAN, and a calculation can end in one that is up to 0.1 eV per atom above the lowest, with another gap and another ranking of the magnetic orders.", "The moments on uranium are the spins alone, without the orbital moment, which opposes the spin and is usually as large or larger. The real moments on uranium, and their order, may be quite different, or they may vanish.", "r²SCAN puts the filled 5f levels of uranium too high and the empty ones too low, so the real gap may be much wider than r²SCAN's.", "With spin–orbit coupling a gap in r²SCAN+rVV10 is usually too narrow, so it needn't be nearer the real one than the gap without."], "caution": "Some of these results are doubtful; see the notes after them.", "structure": {"cell": {"a": 8.323, "b": 9.352, "c": 7.546, "beta": 109.26}, "sites": [["Rb", "2e", 0, 0.1093, 0.25], ["Rb", "2e", 0, 0.6097, 0.25], ["Rb", "2f", 0.5, 0.3891, 0.25], ["U", "2f", 0.5, 0.8825, 0.25], ["Se", "4g", 0.2835, 0.3174, 0.5474], ["Se", "4g", 0.3142, 0.0991, 1.0022]], "relaxed_in": "r²SCAN+rVV10", "starting_structure": "a calculated one from the Alexandria database"}, "values": {"magnetic_order": "antiferromagnetic", "kind_of_order_is_decided_in_this_method": true, "net_moment_μB_per_formula_unit": 0.0, "site_moments_μB": {"U": [1.35, -1.35], "Se1": [0.06, -0.06]}, "with_spin_orbit": {"sizes_of_spin_moments_μB": {"U": 1.21}}, "without_it_on_the_same_k_points": {"sizes_of_spin_moments_μB": {"U": 1.35}}, "list_of_orders": [{"order": "the ground state's order (spins opposed in all of the U–U pairs at 4.37 Å, all at 8.09 Å and none at 8.22 Å)", "energy_meV_per_magnetic_atom": -11.2}, {"order": "spins opposed in all of the U–U pairs at 4.37 Å, none at 8.09 Å and none at 8.22 Å", "energy_meV_per_magnetic_atom": -11.1}, {"order": "spins opposed in all of the U–U pairs at 4.37 Å, all at 8.09 Å and all at 8.22 Å", "energy_meV_per_magnetic_atom": -10.9}, {"order": "spins opposed in all of the U–U pairs at 4.37 Å, none at 8.09 Å and all at 8.22 Å", "energy_meV_per_magnetic_atom": -10.8}, {"order": "parallel spins", "energy_meV_per_magnetic_atom": 0}]}, "ground_state": {"method": "r²SCAN+rVV10", "program": "dft", "energy_above_hull_meV_per_atom": 0}, "notes_on_the_results": {"notes": ["By their coarse meshes of k-points, the list's energies can be several meV off.", "Spins are opposed in all of the U–U pairs at 4.37 Å. The spins form alternating (1 0 −2) layers, 3.7 Å apart.", "This is the lowest state found from ten collinear starts. The list's distances and energies, per U, are from rougher runs with fewer k-points, on the structure relaxed from parallel spins. With the full k-points, and relaxed only where that promised a gain, this state lies 11.2 meV per U below parallel spins. Relaxing this order promised next to no gain, so its structure is the one to which the parallel start relaxed. The list leaves out further states, from −5.8 up.", "The ground state's band edges weren't searched for again with spin–orbit coupling, so its gap with that may be too wide."]}}